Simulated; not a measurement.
{"formula": "C30H28N2O4", "space_group": "P-1", "property": "Bader charges", "method": {"name": "r²SCAN+rVV10, with Bader's analysis of the density", "program": "our DFT code", "known_error": "In our tests on over 100 crystals, our DFT code's and VASP's mean charges of an element differed by 0.01 e in the median, and by about 0.3 e at most, in perchlorates, where our DFT code's match a calculation with all the electrons."}, "notes": ["Sites are numbered by element in the order of the structure's list, and are given only where an element's atoms differ by 0.05 e or more.", "A Bader charge is not an oxidation state: in a salt it's usually smaller, and in an alloy it also counts how the atoms share the space.", "Our own script averages the atoms' charges, and gives any maximum of the density on a bond between two like atoms of a non-metal or metalloid to those atoms.", "The remaining notes are on the crystal's structure and ground state.", "In a crystal of molecules, the gap in r²SCAN+rVV10 was typically 35 to 45% narrower than by G₀W₀ in our tests."], "structure": {"cell": {"a": 5.793, "b": 8.231, "c": 12.756, "alpha": 71.89, "beta": 83.07, "gamma": 80.05}, "sites": [["C", "2i", 0.0108, 0.345, 0.4816], ["C", "2i", 0.1079, 0.6383, 0.4197], ["C", "2i", 0.1152, 0.4764, 0.4041], ["C", "2i", 0.1164, 0.4451, 0.2151], ["C", "2i", 0.1414, 0.8329, 0.2222], ["C", "2i", 0.1577, 0.9516, 0.3763], ["C", "2i", 0.2224, 0.7881, 0.3395], ["C", "2i", 0.2664, 0.3336, 0.0458], ["C", "2i", 0.2884, 0.3587, 0.1462], ["C", "2i", 0.3148, 0.7936, 0.8426], ["C", "2i", 0.3347, 0.8189, 0.9442], ["C", "2i", 0.4559, 0.333, 0.3087], ["C", "2i", 0.459, 0.2434, 0.001], ["C", "2i", 0.4933, 0.2954, 0.2011], ["C", "2i", 0.4911, 0.7415, 0.3365], ["H", "2i", -0.0323, 0.9918, 0.3826], ["H", "2i", 0.0231, 0.2253, 0.4618], ["H", "2i", 0.0498, 0.149, 0.7776], ["H", "2i", 0.108, 0.3812, 0.0021], ["H", "2i", 0.2116, 0.7332, 0.183], ["H", "2i", 0.1558, 0.8418, 0.7993], ["H", "2i", 0.2055, 0.9525, 0.171], ["H", "2i", 0.1876, 0.8883, 0.9812], ["H", "2i", 0.2274, 0.9346, 0.4553], ["H", "2i", 0.2364, 0.0555, 0.3144], ["H", "2i", 0.4299, 0.1468, 0.7168], ["H", "2i", 0.4465, 0.2223, 0.9222], ["H", "2i", 0.4482, 0.2904, 0.5809], ["H", "2i", 0.4445, 0.367, 0.6961], ["O", "2i", 0.083, 0.4861, 0.8031], ["O", "2i", 0.4182, 0.7145, 0.6155], ["N", "2i", 0.2316, 0.433, 0.3085]], "relaxed_in": "r²SCAN+rVV10", "starting_structure": "a measured one from the Crystallography Open Database"}, "values": {"mean_charges_e": {"C": 0.21, "H": 0.03, "O": -1.2, "N": -1.27}, "charges_of_unlike_sites_e": {"C1": 0.01, "C2": 0.02, "C3": 0.34, "C4": 1.47, "C5": -0.02, "C6": -0.03, "C7": 0.1, "C8": -0.01, "C9": -0.06, "C10": 0.0, "C11": -0.03, "C12": 1.47, "C13": -0.03, "C14": -0.04, "C15": -0.03, "H1": 0.01, "H2": 0.07, "H3": 0.01, "H4": 0.1, "H5": 0.0, "H6": 0.09, "H7": -0.01, "H8": 0.06, "H9": 0.04, "H10": -0.01, "H11": -0.02, "H12": 0.08, "H13": 0.05, "H14": 0.03}, "mean_basin_volumes_Å3": {"C": 9.4, "H": 6.5, "O": 18.3, "N": 10.5}}, "ground_state": {"method": "r²SCAN+rVV10", "program": "our DFT code", "energy_above_hull_meV_per_atom": 161, "magnetic_order": "none"}, "run_times": {"this_property": ["Our DFT code, r²SCAN+rVV10 single point with Bader charges (64 atoms, 84 k-points): 37 s on 16 vCPUs (AMD EPYC)."]}}